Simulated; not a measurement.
{"formula": "NbO2", "space_group": "I4_1/a", "property": "point defect", "of": {"defect": "Nb vacancy"}, "method": {"name": "HSE06 supercell at one k-point, with the atoms held where r²SCAN left them after a search in PBEsol, and corrected for its size", "program": "VASP 6.6.1, with our DFT code for the band gap and the permittivities, and pydefect 0.10.1 for the correction"}, "notes": ["Charges from +3 to −1 were calculated, in a supercell of 72 atoms whose images lie 9.7 Å apart. There, at one mean-value k-point, away from Γ, VASP relaxed 15 defect structures with PBEsol, and then, with r²SCAN, the best at each charge that the defect held. A relaxation stops, often at its first step in the second functional, once it is predicted to gain under 4 meV more in the first or 8 meV in the second, and that gain is counted. One that runs out of steps may have up to 50 meV left. The size correction (after Kumagai and Oba) uses a static permittivity of 21 to 32 by axis.", "The remaining notes are on the crystal's structure and ground state.", "A crystal with this formula and space group has been made, but this one began from another, predicted structure, and needn't have the same arrangement of atoms."], "caution": "Some of these results are doubtful; see the notes after them.", "values": {"host_band_gap_eV": 1.28, "stable_charges": null, "transition_levels": [{"charges": "+3/-1", "above_valence_band_eV": null, "below_conduction_band_eV": null}]}, "structure": {"origin_choice": 2, "cell": {"a": 9.688, "c": 5.991}, "sites": [["Nb", "16f", 0.0115, 0.0078, 0.2767], ["O", "16f", 0.1027, 0.4012, 0.0078], ["O", "16f", 0.1094, 0.3851, 0.4868]], "relaxed_in": "r²SCAN", "starting_structure": "a calculated one from the Open Quantum Materials Database"}, "ground_state": {"method": "r²SCAN", "program": "our DFT code", "energy_above_hull_meV_per_atom": 0, "magnetic_order": "none"}, "notes_on_the_results": {"notes": ["VASP then ran HSE06 on three of the defect's structures and on the perfect cell, with the atoms held. Those are the states that were stable in r²SCAN or might become so, and the hybrid hasn't tested any other charge. The valence-band top is the perfect cell's highest level, moved by r²SCAN's step from its k-point to the true top, and the gap of 1.3 eV is HSE06's by our DFT code.", "The study in r²SCAN has these doubts. A separate search, for the crystal's doping limits, found this defect lower, with a formation energy at the valence-band top of 4.92 eV at a charge of −3. So which charges are stable isn't settled, nor is any level or energy that this undercuts. Whether a charge more negative than +2 is stable isn't known, since that turns on an energy that this method can't give. The hybrid ran only on its structures, so a level beside a charge of −3 isn't settled here either.", "As the Fermi level rises through the gap, the defect's charge seems to go from +3 to −1. (+3/−1) isn't settled: at a charge of +2, the search for a trapped electron found only one that is spread over many atoms, whose depth this method can't give. Whatever that state's energy, the charges +3 and +1 cross 0.97 eV above the valence-band top and 0.31 eV below the conduction-band bottom. The charge of −1 may not be stable at all, since the state at a charge of 0 may lie lower.", "Counting from the valence-band top, the study from r²SCAN's energies, in the same gap, has (+3/−1) unsettled at 0.94 eV. Not all of that study's levels are settled.", "At a charge of −1, its 6 nearest O (at first 1.92 to 2.18 Å away) move by up to 0.3 Å outwards. At a charge of +3, its 6 nearest O (at first 1.92 to 2.18 Å away) move by up to 0.3 Å outwards and 0.1 Å inwards.", "At a charge of +3, HSE06 leaves a force of 1.0 eV/Å, net of any in the perfect cell, on an atom, so that state might gain up to some tenths of an eV by relaxing.", "These further numbers aren't settled. By HSE06's own states, at +3, +1 and −1, (+3/−1) lies 0.43 eV below the conduction-band bottom.", "The remaining notes are on the crystal's structure and ground state.", "At its size, the gap in r²SCAN is typically 20 to 40% too narrow, by our tests, and can be under half the real one."], "on_the_method": {"known_error": "This sort of defect wasn't checked systematically, but donors' levels deeper than 0.1 eV were 0.3 eV from measured ones on average, and anion vacancies' 0.5 eV."}}, "run_times": {"this_property": ["Our DFT code, r²SCAN single point (24 atoms, 32 k-points): 9 s on 4 vCPUs (AMD EPYC).", "Our DFT code, HSE06 single point with band energies (24 atoms, 81 k-points, bands at 2 k-points): 2.3 min on 16 vCPUs (AMD EPYC).", "Our DFT code, r²SCAN single point with band energies (24 atoms, 81 k-points, bands at 4 k-points): 13 s on 4 vCPUs (AMD EPYC).", "Our DFT code, r²SCAN DFPT Γ-point phonons, permittivity and Born charges with their ground state (24 atoms, 160 k-points, further k-points of its own for the field's response): 1.9 min on 16 vCPUs (AMD EPYC).", "pydefect, finite-size charge corrections, 18 runs: 2 to 3 s each on 4 vCPUs (AMD EPYC), summing to 41 s.", "Its runs, timed or not, include those on the perfect crystal, and the semilocal search for the defect's structures."]}}